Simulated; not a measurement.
{"formula": "In2Sn", "space_group": "R-3m", "property": "plasma frequency and Fermi velocity", "method": {"name": "r²SCAN", "program": "The DFT code and BoltzTraP2 26.3.1", "known_error": "In our tests on 28 metals, its plasma frequencies missed the measured ones by 13% in the median and were mostly too high, most of all in the magnets Fe and FeSn, at 1.7 and 2.6 times the measured."}, "notes": ["BoltzTraP2 interpolated the bands from 5577 irreducible k-points. The sums over the Fermi surface are at 300 K, without spin–orbit coupling. The plasma frequency is Drude's, unscreened. All electrons are taken to have one mean free path λ, which isn't calculated. Correlations that make electrons heavier are left out.", "The remaining notes are on the crystal's structure and ground state.", "r²SCAN puts grey tin, the reference for Sn, about 0.1 eV per atom too far below white tin, the metal (against the real difference in Mehl et al., arXiv:2010.07168). So a metal's formation energy can be about 0.1 eV too high for each Sn atom, as our fit to measured intermetallics also finds, with a wide scatter. That changes its energy above the hull only where elemental Sn is a competing phase."], "structure": {"cell": {"a": 5.542, "c": 9.165}, "sites": [["In", "6c", 0, 0, 0.3271], ["Sn", "3a", 0, 0, 0]], "relaxed_in": "r²SCAN", "starting_structure": "a calculated one from the Alexandria database"}, "values": {"plasma_frequency_eV": 8.11, "rms_fermi_velocity_1e5_m_per_s": 13.3, "resistivity_times_mean_free_path_1e-16_ohm_m2": 10.6, "lowest_plasma_frequency_eV": 7.19, "highest_plasma_frequency_eV": 8.53, "resistivity_times_mean_free_path_along_best_axis_1e-16_ohm_m2": 9.88, "resistivity_times_mean_free_path_along_worst_axis_1e-16_ohm_m2": 12.2}, "ground_state": {"method": "r²SCAN", "program": "dft", "energy_above_hull_meV_per_atom": 43, "magnetic_order": "none"}, "notes_on_the_results": {"notes": ["The plasma frequency is 8.53 eV in the ab plane and 7.19 along c, with a root mean square of 8.11. On their own k-mesh, these sums have 0.38 states per eV and atom at the Fermi level.", "The resistivity times λ is 9.88 × 10⁻¹⁶ Ω m² in the ab plane and 12.2 along c, with a harmonic mean of 10.6.", "The remaining notes are on the crystal's structure and ground state.", "The crystal's relaxation began in space group C2/m with 3 atoms in the primitive cell, and ended within 0.03 Å of the higher symmetry of space group R-3m."]}, "run_times": {"this_property": ["r²SCAN single point with band energies, 5 runs (3 atoms, 540 k-points): from 12 s (bands at 270 k-points) to 31 s (bands at 320 k-points) on 4 vCPUs, summing to 95 s.", "r²SCAN single point with band energies, 3 runs (3 atoms, 540 k-points): from 15 s (bands at 1,891 k-points) to 25 s (bands at 2,789 k-points) on 16 vCPUs (Intel Xeon), summing to 59 s.", "BoltzTraP2, band interpolation and Boltzmann transport, 3 runs (3 atoms, 5 bands): from 9 s (270 irreducible k-points) to 19 s (1,891 irreducible k-points) on 4 vCPUs (Intel Xeon), summing to 41 s.", "BoltzTraP2, band interpolation and Boltzmann transport (3 atoms, 5 bands, 5,577 irreducible k-points): 78 s on 32 vCPUs (AMD EPYC).", "Together these used 66 vCPU-minutes."]}}